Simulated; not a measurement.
{"formula": "Mn3Ti3Sn2O16", "space_group": "Cm", "property": "refractive index and optical absorption", "method": {"name": "r²SCAN+U by independent particles, moved to HSE06's gap, without excitons, local fields, phonons or spin–orbit coupling", "program": "dft", "known_error": "We have no test on magnets, and in our tests on 54 other crystals with direct gaps over 1.2 eV, it missed the refractive index measured below the gap by 3% on average."}, "notes": ["In a magnet one shift for all transitions is crude, and those within an ion's own shell, which colour many such crystals, are missing.", "The onsets share the error of HSE06's gap. In our tests on 44 magnetic insulators of 3d metals, HSE06 missed the measured gap, mostly an edge of absorption, by 0.7 eV on average, and was usually too wide.", "The remaining notes are on the crystal's structure and ground state.", "In our tests on oxides, the gap in r²SCAN with a U missed measured ones by 0.5 eV on average, and was about as often too wide as too narrow.", "r²SCAN+U can choose the wrong magnetic order, or give one to a crystal that really has none."], "structure": {"cell": {"a": 10.101, "b": 5.834, "c": 9.359, "beta": 91.56}, "sites": [["Mn", "2a", 0, 0, 0], ["Mn", "4b", 0.0861, 0.2535, 0.5], ["Ti", "2a", 0.3341, 0, 0.4971], ["Ti", "4b", 0.2508, 0.2511, 0.9976], ["Sn", "2a", 0.5073, 0, 0.2218], ["Sn", "2a", 0.844, 0, 0.7184], ["O", "2a", 0.0142, 0, 0.6053], ["O", "2a", 0.1648, 0, 0.4002], ["O", "2a", 0.164, 0, 0.8996], ["O", "2a", 0.3383, 0, 0.1037], ["O", "2a", 0.5117, 0, 0.6038], ["O", "2a", 0.653, 0, 0.3874], ["O", "2a", 0.6934, 0, 0.8743], ["O", "2a", 0.8428, 0, 0.1055], ["O", "4b", 0.0913, 0.2453, 0.1071], ["O", "4b", 0.2555, 0.2441, 0.6056], ["O", "4b", 0.4157, 0.2826, 0.8812], ["O", "4b", 0.4349, 0.2224, 0.38]], "relaxed_in": "r²SCAN+U (U = 1.7 eV on Mn and 1.4 eV on Ti)", "starting_structure": "a calculated one from the Alexandria database"}, "values": {"refractive_index_at_long_wavelengths": 2.23, "electronic_permittivity": 4.98, "refractive_index_at_589_nm": 2.33, "refractive_index_at_589_nm_by_polarisation": {"at 3° from c": 2.19, "nearly perpendicular to the bc plane": 2.38, "along b": 2.4}, "birefringence_at_long_wavelengths": 0.183, "birefringence_at_589_nm": 0.213, "abbe_number": 17, "onset_of_direct_absorption_at_1_per_μm_eV": 3.58, "onset_above_band_gap_eV": 0.22, "onset_of_direct_absorption_at_10_per_μm_eV": 4.03, "direct_absorption_at_589_nm_per_μm": 0, "efficiency_of_an_ideal_solar_cell_0.5_μm_thick_by_direct_absorption_percent": 1.0}, "ground_state": {"method": "r²SCAN+U", "program": "dft", "energy_above_hull_meV_per_atom": 116, "magnetic_order": "antiferromagnetic"}, "notes_on_the_results": {"notes": ["Every transition is moved up by 1.18 eV, which makes the least direct gap 3.46 eV, as in HSE06. The band gap in HSE06 is 3.37 eV, and without phonons nothing is absorbed between the two.", "The transition across r²SCAN+U's least direct gap is forbidden or nearly so: its Kane energy 2|p|²/m is under 0.01 eV. The first transition at that point whose mean Kane energy is 1 eV or more lies 1.61 eV higher.", "Some polarisation reaches 1 per μm at 3.47 eV, and at 3.70 eV all of them do, a spread of 0.23 eV. The first polarisation lies along b and the last at 43° from a, 90° apart. In between, the strongest absorption falls back to 1.0 per μm, at 3.55 eV.", "Up to 10 eV, the mean ε₂, smoothed by 0.1 eV, has peaks of 7.2 at 5.5 eV and 5.9 at 8.3 eV."]}, "run_times": {"this_property": ["HSE06 single point with band energies (48 atoms, 18 k-points, bands at 9 k-points, spin-polarised): 2.6 min on 32 vCPUs (AMD EPYC).", "r²SCAN+U single point with independent-particle optics (48 atoms, 72 k-points, 36-point k-mesh for the optics, 391 bands, k·p interpolation between the k-points, spin-polarised): 4.6 min on 16 vCPUs (AMD EPYC).", "r²SCAN+U single point with independent-particle optics (48 atoms, 72 k-points, 1 k-point for the optics, 125 empty bands, spin-polarised): 4.8 min on 16 vCPUs (AMD EPYC).", "Together these used 3.9 vCPU-hours."]}}